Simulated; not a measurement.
{"formula": "AgNi2TeO6", "space_group": "P1", "property": "Bader charges", "method": {"name": "r²SCAN+U (U = 2.4 eV on Ni), with Bader's analysis of the density", "program": "our DFT code", "known_error": "In our tests on over 100 crystals, our DFT code's and VASP's mean charges of an element differed by 0.01 e in the median, and by about 0.3 e at most, in perchlorates, where our DFT code's match a calculation with all the electrons."}, "notes": ["Sites are numbered by element in the order of the structure's list, and are given only where an element's atoms differ by 0.05 e or more.", "A Bader charge is not an oxidation state: in a salt it's usually smaller, and in an alloy it also counts how the atoms share the space.", "Our own script averages the atoms' charges, and gives any maximum of the density on a bond between two like atoms of a non-metal or metalloid to those atoms.", "The values leave out spin–orbit coupling.", "The remaining notes are on the crystal's structure and ground state.", "r²SCAN+U can choose the wrong magnetic order, or give one to a crystal that really has none."], "caution": "The crystal's structure or ground state is in some doubt; see the notes after the results.", "structure": {"cell": {"a": 5.133, "b": 5.263, "c": 5.537, "alpha": 63.52, "beta": 89.52, "gamma": 61.17}, "sites": [["Ag", "1a", 0, 0, 0], ["Ni", "1a", 0.2056, 0.5874, 0.6055], ["Ni", "1a", 0.7228, 0.5579, 0.1406], ["Te", "1a", 0.5159, 0.9694, 0.5422], ["O", "1a", 0.1336, 0.0868, 0.3385], ["O", "1a", 0.3249, 0.1036, 0.8081], ["O", "1a", 0.46, 0.4032, 0.359], ["O", "1a", 0.5602, 0.5457, 0.7997], ["O", "1a", 0.7863, 0.7805, 0.3402], ["O", "1a", 0.9066, 0.7612, 0.8135]], "relaxed_in": "r²SCAN+U (U = 2.4 eV on Ni)", "starting_structure": "a calculated one from the Alexandria database"}, "values": {"mean_charges_e": {"Ag": 1.04, "Ni": 1.36, "Te": 3.34, "O": -1.18}, "charges_of_unlike_sites_e": {"O1": -1.19, "O2": -1.14, "O3": -1.22, "O4": -1.2, "O5": -1.19, "O6": -1.15}, "mean_basin_volumes_Å3": {"Ag": 14.7, "Ni": 9.0, "Te": 8.9, "O": 11.9}}, "ground_state": {"method": "r²SCAN+U", "program": "our DFT code", "energy_above_hull_meV_per_atom": 44, "magnetic_order": "ferrimagnetic"}, "notes_on_the_results": {"notes": ["The remaining notes are on the crystal's structure and ground state.", "The crystal's relaxation began in space group R3 with 10 atoms in the primitive cell, and didn't keep that symmetry.", "The crystal has moments on Ag, which has no U, and in our tests on such compounds so narrow a gap in r²SCAN+U was typically a seventh of HSE06's."]}, "run_times": {"this_property": ["Our DFT code, r²SCAN+U single point with Bader charges (20 atoms, 400 k-points, spin-polarised): 4.5 min on 16 vCPUs (AMD EPYC)."]}}